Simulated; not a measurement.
{"material": "Pt(001) on CdF₂(110) (fluorite structure)", "family": "metal films on oxides and halides", "design": {"metal": "Pt(001)", "substrate": "CdF2(110)"}, "interface": "Pt(001) on CdF₂(110) (fluorite structure)", "metal_structure": "fcc", "model": "A clean film on a clean face, at 0 K. It is strained to a common cell with at least six of its atoms to a layer, and never to a smaller one or a multiple of that, even where the two lattices match, so it usually meets the face at many different sites. The work of adhesion is the work to part them, or twice the metal's surface energy if that is less. The contact angle follows from it by the Young–Dupré equation.", "method": "r²SCAN+rVV10 with PAW at 450 eV, in the DFT code. The learned potential PET-MAD searched for the face's reconstruction and the film's placing, and DFT relaxed the lowest that it found, with the ceramic's lower half held and the film's outer layers rigid. There is no dipole correction. Each material's crystal and surface energy, and an insulator's band edges, were calculated once beforehand, and aren't among this design's timed runs.", "check_against_measurements": {"summary": "The work of adhesion was compared with published wetting, mostly read at second hand (Harding 1970, Ogino 1973, Li 1992, Gladkikh 2015, and others). Nearly all is of liquid drops, whose works were divided by 0.78, the median ratio of the liquids' measured tensions to the calculated surface energies. On 46 pairs, changes were 0.73 J/m² off, against 0.84 for predicting none, but changes of substrate alone were no better than predicting none, and Fe, Co and Ni on silica came out about 1 J/m² too low. So the least change is supported only for a change of metal. A single contact angle, fitted to all pairs, does better, at 0.60. Pairs that reacted in the laboratory were left out, though some are allowed here, such as Ti on MgO. The angle was not scored, and the height and the barrier are unchecked. Three pairs that were found later, on Y₂O₃ and BaTiO₃, were missed by 0.4 to 0.6 J/m², and leave those figures nearly as they are. Only 16 of the listed crystals were compared, so the rest are unchecked, as are films of Sb, Bi and compounds.", "properties": {"work of adhesion": {"bar": "missed, with an error in a change of 0.73 J/m² where at most 0.45 was allowed, and 73% of signs right where 80% were needed", "least_change_taken_as_resolved": "0.8 J/m²"}}, "failed": {"a work of adhesion's change between two substrates": "an error in a change of 0.68 J/m², against a bar of 0.45 and 0.60 for predicting no change"}}, "work_of_adhesion_J_per_m2": 1.06, "work_to_part_J_per_m2": 1.06, "work_to_part_before_sides_relax_J_per_m2": 1.17, "work_to_part_by_PET_MAD_J_per_m2": 0.69, "given_back_as_sides_relax_J_per_m2": {"film": 0.02, "ceramic": 0.1}, "contact_angle_degrees": 125, "metal_surface_energy_J_per_m2": 2.5, "ceramic_surface_energy_mean_of_both_faces_J_per_m2": 0.84, "first_layer_above_highest_ceramic_atom_angstrom": 2.38, "first_layer_to_nearest_ceramic_atom": {"Pt–F": {"least_angstrom": 2.37, "mean_angstrom": 2.65, "film_atoms": 8, "film_atoms_near_the_least": 4, "near_means_within_angstrom": 0.35}, "Pt–Cd": {"least_angstrom": 2.86, "mean_angstrom": 2.97, "film_atoms": 8, "film_atoms_near_the_least": 8, "near_means_within_angstrom": 0.35}}, "in_the_top_angstrom_of_a_cell_of_the_bare_face": "2 F and 1 Cd", "area_angstrom2": 61.0, "film_principal_strains": [0.0249, -0.0338], "angle_as_laid_between_film_shortest_in_plane_bond_and_face_shortest_repeat_degrees": 0.0, "k_mesh": [5, 2, 1], "electron_barrier_with_HSE06_edges_eV": 1.65, "ceramic_HSE06_gap_on_its_mesh_eV": 5.28, "barrier_range_over_the_middle_atoms_eV": 0.21, "barrier_definition": "The bulk's HSE06 conduction edge, lined up on the electrostatic potential at the slab's middle atoms, less the slab's r²SCAN+rVV10 Fermi level. The range is the span of those atoms' line-ups. That span is between single sites of a thin, relaxed slab, and isn't the mean's error. In 173 test designs the innermost atoms alone moved the mean by at most about 0.25 eV.", "bulk_HSE06_and_r2SCAN_edges_seconds_on_16_CPUs": 9, "crystals": ["CdF₂ is indexed in Fm-3m, with a = 5.364 Å, as DFT relaxed it. It started from the Crystallography Open Database's entry 9009006, which PET-MAD relaxed first."], "structure_relaxed_by_PET_MAD": {"cell_angstrom": [[0.0, 5.364, 0.0], [-11.38, 0.0, 0.0], [0.0, 0.0, 26.954]], "elements": ["F", "F", "F", "F", "F", "F", "Cd", "Cd", "Cd", "F", "F", "F", "F", "F", "F", "Cd", "Cd", "Cd", "F", "F", "F", "F", "F", "F", "Cd", "Cd", "Cd", "F", "F", "F", "F", "F", "F", "Cd", "Cd", "Cd", "F", "F", "F", "F", "F", "F", "Cd", "Cd", "Cd", "Pt", "Pt", "Pt", "Pt", "Pt", "Pt", "Pt", "Pt", "Pt", "Pt", "Pt", "Pt", "Pt", "Pt", "Pt", "Pt", "Pt", "Pt", "Pt", "Pt", "Pt", "Pt", "Pt", "Pt", "Pt", "Pt", "Pt", "Pt", "Pt", "Pt", "Pt", "Pt"], "positions_angstrom": [[-5.69, 4.088, 5.5], [-1.897, 4.088, 5.5], [-9.483, 4.088, 5.5], [-5.691, 1.272, 5.5], [-1.898, 1.272, 5.5], [-9.484, 1.272, 5.5], [-7.587, 5.362, 5.67], [-3.794, 5.362, 5.67], [-0.001, 5.362, 5.67], [-7.587, 1.361, 7.457], [-3.794, 1.361, 7.457], [-0.0, 1.361, 7.457], [-7.587, 4.0, 7.458], [-3.794, 4.0, 7.458], [-0.0, 4.0, 7.458], [-5.69, 2.681, 7.365], [-1.897, 2.681, 7.365], [-9.483, 2.681, 7.365], [-5.69, 4.023, 9.329], [-1.897, 4.023, 9.329], [-9.483, 4.023, 9.329], [-5.69, 1.341, 9.329], [-1.897, 1.341, 9.329], [-9.483, 1.341, 9.329], [-7.586, 0.0, 9.329], [-3.793, 0.0, 9.329], [0.0, 0.0, 9.329], [-7.584, 1.347, 11.286], [-3.833, 1.34, 11.25], [0.032, 1.34, 11.242], [-7.592, 4.024, 11.268], [-3.818, 4.016, 11.241], [0.026, 4.016, 11.24], [-5.689, 2.687, 11.198], [-1.898, 2.678, 11.223], [-9.487, 2.684, 11.193], [-5.671, 4.018, 13.186], [-1.895, 4.011, 13.126], [-9.508, 4.013, 13.191], [-5.66, 1.33, 13.231], [-1.895, 1.337, 13.117], [-9.519, 1.325, 13.208], [-7.589, 5.37, 13.093], [-3.736, 5.356, 13.075], [-0.058, 5.358, 13.07], [-9.022, 4.239, 15.426], [-6.218, 4.246, 15.43], [-3.382, 4.054, 15.626], [-11.866, 4.054, 15.618], [-9.008, 6.935, 15.404], [-6.244, 6.946, 15.401], [-3.387, 6.743, 15.627], [-11.86, 6.743, 15.618], [-10.425, 5.373, 17.507], [-7.628, 5.285, 17.442], [-4.828, 5.375, 17.512], [-1.934, 5.357, 17.538], [-10.418, 2.689, 17.507], [-7.625, 2.599, 17.433], [-4.836, 2.691, 17.51], [-1.935, 2.674, 17.541], [-9.047, 3.968, 19.491], [-6.202, 3.968, 19.491], [-3.357, 3.968, 19.491], [-11.892, 3.968, 19.491], [-9.047, 6.65, 19.491], [-6.202, 6.65, 19.491], [-3.357, 6.65, 19.491], [-11.892, 6.65, 19.491], [-10.47, 5.309, 21.454], [-7.625, 5.309, 21.454], [-4.78, 5.309, 21.454], [-1.935, 5.309, 21.454], [-10.47, 2.627, 21.454], [-7.625, 2.627, 21.454], [-4.78, 2.627, 21.454], [-1.935, 2.627, 21.454]]}, "structure_relaxed_by_DFT": {"cell_angstrom": [[0.0, 5.364, 0.0], [-11.38, 0.0, 0.0], [0.0, 0.0, 26.954]], "elements": ["F", "F", "F", "F", "F", "F", "Cd", "Cd", "Cd", "F", "F", "F", "F", "F", "F", "Cd", "Cd", "Cd", "F", "F", "F", "F", "F", "F", "Cd", "Cd", "Cd", "F", "F", "F", "F", "F", "F", "Cd", "Cd", "Cd", "F", "F", "F", "F", "F", "F", "Cd", "Cd", "Cd", "Pt", "Pt", "Pt", "Pt", "Pt", "Pt", "Pt", "Pt", "Pt", "Pt", "Pt", "Pt", "Pt", "Pt", "Pt", "Pt", "Pt", "Pt", "Pt", "Pt", "Pt", "Pt", "Pt", "Pt", "Pt", "Pt", "Pt", "Pt", "Pt", "Pt", "Pt", "Pt"], "positions_angstrom": [[-5.69, 4.088, 5.5], [-1.897, 4.088, 5.5], [-9.483, 4.088, 5.5], [-5.691, 1.272, 5.5], [-1.898, 1.272, 5.5], [-9.484, 1.272, 5.5], [-7.587, 5.362, 5.67], [-3.794, 5.362, 5.67], [-0.001, 5.362, 5.67], [-7.587, 1.361, 7.457], [-3.794, 1.361, 7.457], [-0.0, 1.361, 7.457], [-7.587, 4.0, 7.458], [-3.794, 4.0, 7.458], [-0.0, 4.0, 7.458], [-5.69, 2.681, 7.365], [-1.897, 2.681, 7.365], [-9.483, 2.681, 7.365], [-5.69, 4.023, 9.329], [-1.897, 4.023, 9.329], [-9.483, 4.023, 9.329], [-5.69, 1.341, 9.329], [-1.897, 1.341, 9.329], [-9.483, 1.341, 9.329], [-7.586, 0.0, 9.329], [-3.793, 0.0, 9.329], [0.0, 0.0, 9.329], [-7.584, 1.306, 11.241], [-3.825, 1.322, 11.222], [0.024, 1.327, 11.219], [-7.592, 3.998, 11.236], [-3.817, 4.011, 11.21], [0.026, 4.016, 11.211], [-5.691, 2.658, 11.236], [-1.898, 2.674, 11.247], [-9.484, 2.66, 11.236], [-5.68, 4.005, 13.121], [-1.896, 4.01, 13.067], [-9.501, 3.993, 13.133], [-5.707, 1.308, 13.144], [-1.902, 1.317, 13.061], [-9.468, 1.295, 13.12], [-7.588, 5.317, 13.101], [-3.76, 5.344, 13.077], [-0.04, 5.348, 13.075], [-9.007, 4.053, 15.476], [-6.217, 4.051, 15.488], [-3.379, 4.048, 15.595], [-11.862, 4.049, 15.59], [-9.046, 6.745, 15.461], [-6.247, 6.743, 15.454], [-3.377, 6.741, 15.589], [-11.869, 6.742, 15.578], [-10.429, 5.398, 17.476], [-7.622, 5.39, 17.441], [-4.816, 5.4, 17.478], [-1.931, 5.393, 17.492], [-10.43, 2.714, 17.48], [-7.626, 2.703, 17.451], [-4.82, 2.712, 17.478], [-1.931, 2.71, 17.489], [-9.045, 4.051, 19.42], [-6.2, 4.051, 19.42], [-3.356, 4.051, 19.42], [-11.89, 4.051, 19.42], [-9.045, 6.734, 19.42], [-6.2, 6.734, 19.42], [-3.356, 6.734, 19.42], [-11.89, 6.734, 19.42], [-10.468, 5.392, 21.383], [-7.623, 5.392, 21.383], [-4.778, 5.392, 21.383], [-1.933, 5.392, 21.383], [-10.468, 2.71, 21.383], [-7.623, 2.71, 21.383], [-4.778, 2.71, 21.383], [-1.933, 2.71, 21.383]]}, "run_times": ["search of a film's placings with PET-MAD (77 atoms): 43 s on 16 vCPUs (AMD EPYC).", "r²SCAN+rVV10 relaxation of a slab, 5 runs (32 to 77 atoms): 19 to 188 s each on 16 vCPUs (AMD EPYC, Intel Xeon).", "r²SCAN+rVV10 levels of a slab (77 atoms): 88 s on 16 vCPUs (Intel Xeon)."]}